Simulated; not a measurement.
{"formula": "CaCu4As3", "space_group": "P4/mmm", "property": "optical response and colour of a metal", "method": {"name": "r²SCAN", "program": "dft", "known_error": "In our tests on 21 metals, its reflectance near 633 nm missed the measured one by 4 percentage points in the median, but by 19 to 28 in copper, TiN and AuAl₂, and in an earlier test by 38 in VN."}, "notes": ["The spectrum is that of independent particles, without local fields or spin–orbit coupling. The free electrons' damping isn't calculated, but taken as 0.1 eV. The transitions between bands are smeared by 0.1 eV, and their lifetimes, which would smooth peaks and dips, are left out.", "A reflectance is a flat surface's at normal incidence, and the colour is that of its mirror reflection in daylight. They and ε are means over polarisations. The film is free-standing and has that mean ε, and the sunlight is AM1.5G. The sphere is far smaller than the wavelength, and a value for a range is a mean over photon energy. The dip is the lowest clear local minimum from 390 to 750 nm, and its place is only rough.", "r²SCAN puts the filled d bands of Cu too high, so any transitions from them begin too low, in a true metal by some tenths of an eV.", "The lowest plasmon is taken as the first energy at which ε₁ rises through zero with an ε₂ under 2, or under 5 if that zero is sharp. The strongest peak of energy loss can lie far higher. Over 8 eV ε₁ often grazes zero, so the plasmon can be many eV wide, and another zero could have counted. Its energy hasn't been tested against measurement."], "structure": {"cell": {"a": 4.112, "c": 7.889}, "sites": [["Ca", "1a", 0, 0, 0], ["Cu", "4i", 0, 0.5, 0.3244], ["As", "1b", 0, 0, 0.5], ["As", "2h", 0.5, 0.5, 0.16]], "relaxed_in": "r²SCAN", "starting_structure": "a calculated one from the Alexandria database"}, "values": {"unscreened_plasma_energy_of_free_electrons_eV": 3.88, "polarisation_of_plasmon_and_onset": "none, as they are those of the mean ε", "lowest_plasmon_eV": 15.9, "interband_onset_eV": null, "reflectance_percent": {"450 nm": 43, "550 nm": 42, "633 nm": 37, "650 nm": 37}, "permittivity_at_633_nm": {"ε1": 4.8, "ε2": 11}, "dip_in_reflectance": {"wavelength_nm": 720, "reflectance_percent": 35}, "interband_ε2": {"0.5 eV": 44, "0.75 eV": 14, "1 eV": 16, "1.25 eV": 17, "1.5 eV": 13, "2 eV": 11, "3 eV": 12, "5 eV": 7.7}, "colour_CIELAB": {"L*": 70, "a*": -5, "b*": -2, "C*": 5}, "sunlight_absorbed_by_an_opaque_piece_percent": 52, "daylight_through_a_10_nm_film_percent": 35, "width_of_hyperbolic_range_eV": 0.0, "absorption_of_a_small_sphere_in_water_um2_per_um3": {"400 to 700 nm": 13, "700 to 1350 nm": 10}, "mean_interband_ε2_from_800_to_2500_nm": 18}, "ground_state": {"method": "r²SCAN", "program": "dft", "energy_above_hull_meV_per_atom": 18, "magnetic_order": "none"}, "notes_on_the_results": {"notes": ["The free electrons' plasma energy is 3.88 eV (3.8 across c and 4.0 along c). The mean ε₁ first rises through zero at 1.53 eV, but with an ε₂ of 12 that is too damped to count as a plasmon. The lowest zero that is sharp, or has little loss, is the plasmon at 15.90 eV.", "Up to 8 eV, the mean ε₂ of the transitions between bands has a local peak of 14 at 3.2 eV. It is already over 1 at 0.3 eV, the lowest energy that is looked at, so no onset is given. A clear window, in which it stays under 1 just above the plasmon, is looked for only where the plasmon lies under 5 eV.", "At 633 nm, by axis, ε is 6.6 + 6.3i across c and 1.4 + 22i along c. Depending on the polarisation, it reflects 29% across c and 54% along c, a contrast of 25 points.", "Between 0.5 and 5 eV, a small sphere of it in water absorbs with its most prominent peak at 1.56 eV, where its cross-section for each volume is 15 μm² per μm³ and ε is 0.12 + 6.9i for the polarisation that absorbs most. By 5 eV that cross-section has risen further, to 58. The sphere's plasmon needs ε₁ near −3.5 and a small ε₂.", "From 2.06 eV to 3.75 eV, ε₁ is negative for one polarisation and positive for another, and that is the widest of several such stretches. But to count as hyperbolic it has to be larger in size than ε₂ in both, and no such range is 0.05 eV wide. Within that stretch it comes nearest at 2.64 eV, where ε is 8.1 + 10i across c and −6.8 + 12i along c."]}, "run_times": {"this_property": ["r²SCAN single point with independent-particle optics (8 atoms, 432 k-points, 46 empty bands, k·p interpolation between the k-points): 12 min on 4 vCPUs (AMD EPYC)."]}}